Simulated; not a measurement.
{"formula": "SmScO3", "space_group": "Pnma", "property": "the elastic constants, and the bulk, shear and Young's moduli", "method": {"name": "small strains, starting from the crystal as relaxed in vdW-DF3-opt2", "program": "VASP 6.6.1", "run_in": "vdW-DF3-opt2", "as_run": ["VASP strained the relaxed crystal, in vdW-DF3-opt2."], "in_general": "The cell is strained slightly along each independent direction, its atoms are relaxed, and the elastic constants are read from the stresses, in the ground state's own method and magnetic order. The moduli are Hill's means for a dense polycrystal at 0 K. They say how a perfect crystal gives at first, and nothing of when it yields or breaks. Our DFT code, VASP or ABINIT gives the forces and stresses, and our own scripts fit the constants to them. Outside our DFT code they also relax the atoms, and they correct VASP's stress for its cutoff.", "caveats": ["Our PAW files hold the 4f electrons of Sm in the core, as those of a trivalent ion, so its 4f moments and levels are left out unless a method treats that shell by name."]}, "notes": ["VASP strained the relaxed crystal, in vdW-DF3-opt2."], "values": {"bulk_modulus_in_GPa": 173, "shear_modulus_in_GPa": 87, "Young's_modulus_in_GPa": 223}, "structure": {"cell": {"a": 5.774, "b": 7.947, "c": 5.507}, "sites": [["Sm", "4c", 0.061, 0.25, 0.4827], ["Sc", "4a", 0, 0, 0], ["O", "4c", 0.4548, 0.25, 0.6163], ["O", "8d", 0.197, 0.5608, 0.6948]], "relaxed_in": "vdW-DF3-opt2", "starting_structure": "a measured one from the Crystallography Open Database"}, "notes_on_the_results": {"notes": ["Elastic constants in GPa (atoms relaxed under strains of about 1%, x along a and y in the plane of a and b): C₁₁ = 303, C₁₂ = 118, C₁₃ = 130, C₂₂ = 255, C₂₃ = 112, C₃₃ = 286, C₄₄ = 85.6, C₅₅ = 84.4, C₆₆ = 105.", "A polycrystal, by Hill's mean: bulk modulus 173 GPa, shear modulus 86.7 GPa, Young's modulus 223 GPa, Poisson's ratio 0.29."]}, "run_times": {"this_calculation": ["The learned potential PET-OMat, finite-difference Hessian to precondition DFT's relaxation, 7 runs (20 atoms): 11 to 16 s each on 4 vCPUs (Intel Xeon), summing to 88 s.", "VASP, vdW-DF3-opt2 relaxation in a fixed cell for the elastic constants, 7 runs (20 atoms, 72 k-points): from 95 s (2 steps) to 4.4 min (3 steps) on 32 vCPUs, summing to 23 min.", "Together these used 12 vCPU-hours."]}}